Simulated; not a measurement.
{"formula": "Sr3SeS2", "space_group": "P-3m1", "property": "effective masses", "method": {"name": "r²SCAN+rVV10 without spin–orbit coupling or phonons, as the bare bands' conductivity masses, averaged over each edge's carriers at 300 K", "program": "The DFT code and BoltzTraP2 26.3.1", "known_error": "In our tests against HSE06 with spin–orbit coupling, r²SCAN's mean masses were 8% off for the electrons of 12 semiconductors and 13% off for the holes of nine, which were mostly too light."}, "notes": ["A carrier's mass is the harmonic mean over directions.", "The distance to the next band is the least at one k-point, among the states within 0.1 eV of the edge.", "Spin–orbit coupling splits a degenerate valence top, and can make the holes' density-of-states mass lighter.", "The remaining notes are on the crystal's structure and ground state.", "The gap in r²SCAN+rVV10 is typically 20 to 30% too narrow, by our tests."], "values": {"electron_mass_mₑ": 0.41, "electron_density_of_states_mass_mₑ": 1.0, "effective_density_of_conduction_states_at_300_K_per_cm3": 2.5e+19, "conduction_bottom_at": "M", "distance_to_the_next_conduction_band_eV": 1.65, "hole_mass_mₑ": 0.97, "hole_masses_by_direction_mₑ": {"in the ab plane": 0.86, "along c": 1.3}, "hole_density_of_states_mass_mₑ": 1.5, "effective_density_of_valence_states_at_300_K_per_cm3": 4.8e+19, "valence_top_at": "Γ", "distance_to_the_next_valence_band_eV": 0.0}, "structure": {"cell": {"a": 4.306, "c": 10.556}, "sites": [["Sr", "1a", 0, 0, 0], ["Sr", "2d", "1/3", "2/3", 0.3259], ["Se", "1b", 0, 0, 0.5], ["S", "2d", "1/3", "2/3", 0.837]], "relaxed_in": "r²SCAN+rVV10", "starting_structure": "a calculated one from the Open Quantum Materials Database"}, "ground_state": {"method": "r²SCAN+rVV10", "program": "dft", "energy_above_hull_meV_per_atom": 5, "magnetic_order": "none"}, "notes_on_the_results": {"notes": ["Two bands meet at the valence top."]}, "run_times": {"this_property": ["r²SCAN+rVV10 single point with band energies, 2 runs (6 atoms, 81 k-points): 8 s (bands at 50 k-points) and 8 s (bands at 75 k-points) on 4 vCPUs (AMD EPYC).", "r²SCAN+rVV10 single point with band energies, 4 runs (6 atoms, 81 k-points): from 8 s (bands at 197 k-points) to 11 s (bands at 249 k-points) on 16 vCPUs (AMD EPYC), summing to 37 s.", "BoltzTraP2, band interpolation and Boltzmann transport (6 atoms, 4 bands, 531 irreducible k-points): 41 s on 4 vCPUs (Intel Xeon).", "Together these used 14 vCPU-minutes."]}}